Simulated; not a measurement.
{"formula": "Li3Ce2MnS6", "space_group": "C2/m", "property": "magnetic ground state among collinear orders", "method": {"name": "r²SCAN", "program": "dft", "known_error": "On compounds of Ce, Yb and the actinides in our tests, it told rightly whether a magnet has a net moment or is an antiferromagnet in 29 of 41, and gave moments to 30 of 43 that have no magnetic order. Its competing phases and elements may have used any of our builds. Put on one zero, their energies agreed within 0.13 meV per atom in nine of ten, but about one magnetic run in fifty ended in another state."}, "notes": ["The moments are spins alone, and a site's is that within a sphere whose radius is about 0.4 of its atom's shortest bond.", "The polarisation is averaged over about 0.1 eV.", "r²SCAN leaves the 4f electron of trivalent Ce at the Fermi level, which can make an insulator a metal. A partly filled 4f shell has several states in r²SCAN, and a calculation can end in one that is up to 0.1 eV per atom above the lowest.", "Without a U, r²SCAN can turn an insulating sulfide or selenide with moments into a metal, as r²SCAN did GaV₄S₈ in our tests, though most such metals had no gap in HSE06 either.", "r²SCAN can give a metal moments that are too large, or that the real one lacks, and can choose the wrong order.", "The moment on Ce is the spin alone, without the orbital moment, which opposes the spin and is usually larger."], "caution": "Some of these results are doubtful; see the notes after them.", "structure": {"cell": {"a": 6.769, "b": 11.734, "c": 6.546, "beta": 109.82}, "sites": [["Li", "2a", 0, 0, 0], ["Li", "4g", 0, 0.3434, 0], ["Ce", "4h", 0, 0.1676, 0.5], ["Mn", "2d", 0, 0.5, 0.5], ["S", "4i", 0.2605, 0, 0.7479], ["S", "8j", 0.2425, 0.3401, 0.7497]], "relaxed_in": "r²SCAN", "starting_structure": "a calculated one from the Alexandria database"}, "values": {"magnetic_order": "ferromagnetic", "kind_of_order_is_decided_in_this_method": false, "net_moment_μB_per_formula_unit": 6.0, "magnetisation_T": 0.29, "site_moments_μB": {"Ce": 0.6, "Mn": 4.4}, "spin_polarisation_at_fermi_level_percent": 100, "whole_band_gap_of_the_insulating_spin_eV": 2.33, "list_of_orders_from_another_structure_or_filling": [{"order": "spins opposed in none of the Mn–Mn pairs at 6.54 Å, 2/3 at 6.78 Å and half of the Ce–Ce pairs at 3.90 Å", "energy_meV_per_magnetic_atom": -40}, {"order": "spins opposed in all of the Mn–Mn pairs at 6.54 Å, 2/3 at 6.78 Å and all of the Ce–Ce pairs at 3.90 Å", "energy_meV_per_magnetic_atom": -39}, {"order": "spins opposed in all of the Mn–Mn pairs at 6.54 Å, 2/3 at 6.78 Å and half of the Ce–Ce pairs at 3.90 Å", "energy_meV_per_magnetic_atom": -39}, {"order": "Ce opposed to Mn", "energy_meV_per_magnetic_atom": -38}, {"order": "parallel spins", "energy_meV_per_magnetic_atom": 0}]}, "ground_state": {"method": "r²SCAN", "program": "dft", "energy_above_hull_meV_per_atom": 36}, "notes_on_the_results": {"notes": ["By their coarse meshes of k-points, the list's energies can be several meV off.", "The magnetic order is undecided, since an order that lay near or below parallel spins in rougher runs has no final run on this structure. The values are for the lowest that has one.", "This is the lowest state found from 13 collinear starts. The list's distances and energies, per Ce or Mn atom, are from rougher runs with fewer k-points, on the structure to which parallel spins first relaxed. With the two compared states relaxed and with the full k-points, the best other state lies 6.7 meV per Ce or Mn atom higher. The list leaves out further states, from −39 up.", "Parallel spins gain 47 meV per Ce or Mn atom by a distortion that changes the crystal's symmetry, to which an opposed order led. Much of that gain may come from another filling of the f orbitals, and not from the atoms' moves.", "Another order, which lay 0.6 meV per Ce or Mn atom above parallel spins in the rougher runs, has no final run on this state's structure. So their lead may be smaller.", "The list is from before parallel spins gained 47 meV per Ce or Mn atom, so its differences hold much of that gain, and aren't couplings of the spins.", "The ground state's Fermi level lies less than 0.1 eV above a gap of about 0.4 eV, with 1 electron between them for every 12 atoms, and less than 0.1 eV below a gap of about 0.6 eV, with 1 hole between them for every 12 atoms. It is a half-metal, with its gap in the minority spin."]}}